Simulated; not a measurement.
{"formula": "Ce2PaUN4", "space_group": "P2/m", "property": "band gap", "method": {"name": "HSE06, without phonons or spin–orbit coupling", "program": "dft", "known_error": "In our tests HSE06 left no gap in two magnets that are measured to have one of about 1 eV or more."}, "notes": ["The calculation keeps the crystal's symmetry, so it could miss a gap that needs orbitals or charges to order, or atoms to pair.", "The remaining notes are on the crystal's structure and ground state.", "Few compounds of Pa have been made, so a missing competing phase is likelier than usual.", "r²SCAN leaves the 4f electron of trivalent Ce at the Fermi level, which can make an insulator a metal. A partly filled 4f shell has several states in r²SCAN, and a calculation can end in one that is up to 0.1 eV per atom above the lowest.", "A partly filled 5f shell has several states in r²SCAN, and a calculation can end in one that is up to 0.1 eV per atom above the lowest, with another gap and another ranking of the magnetic orders. In our tests, r²SCAN's volumes for metals with moments on uranium ran from 4% too small to 7% too large. In our tests against measurement, r²SCAN bound U₂N₃ too strongly, by 0.12 to 0.15 eV per atom, though it had UN's formation energy right.", "DFT can miss strong correlation in the 5f bands of protactinium and uranium, so the real states at the Fermi level may be quite different.", "r²SCAN can give a metal moments that are too large, or that the real one lacks, and can choose the wrong order."], "caution": "The crystal's structure or ground state is in some doubt; see the notes after the results.", "structure": {"cell": {"a": 6.143, "b": 3.542, "c": 6.121, "beta": 109.55}, "sites": [["Ce", "1a", 0, 0, 0], ["Ce", "1f", 0, 0.5, 0.5], ["Pa", "1e", 0.5, 0.5, 0], ["U", "1g", 0.5, 0, 0.5], ["N", "2m", 0.2792, 0, 0.7624], ["N", "2n", 0.2805, 0.5, 0.2598]], "relaxed_in": "r²SCAN", "starting_structure": "a calculated one from the Alexandria database"}, "values": {"band_gap_eV": 0.0}, "ground_state": {"method": "r²SCAN", "program": "dft", "energy_above_hull_meV_per_atom": 8, "band_gap_eV": 0.0, "band_gap_with_spin_orbit_eV": 0.0, "magnetic_order": "antiferromagnetic", "kind_of_order_is_decided_in_this_method": false}, "notes_on_the_results": {"notes": ["The remaining notes are on the crystal's structure and ground state.", "The ground state's moments on uranium are the spins alone, without the orbital moments that spin–orbit coupling brings. The real moments on uranium, and their order, may be quite different, and in many such metals they vanish.", "The magnetic order is undecided, since the lowest states are too close to rank with confidence.", "In its magnetic order, a distortion strains the crystal by up to 0.3% and shifts atoms by up to 0.03 Å, which is averaged out in the structure that is given."]}, "run_times": {"this_property": ["HSE06 single point with band energies, with its SCF unconverged, 3 runs (16 atoms, 4×4×4 k-mesh, bands at 7 k-points, spin-polarised): 3.6 to 22 min each on 16 vCPUs, summing to 30 min.", "HSE06 single point with band energies (16 atoms, 4×4×4 k-mesh, bands at 7 k-points, spin-polarised): 92 min on 16 vCPUs (AMD EPYC).", "PBEsol+U single point, with its SCF unconverged, 2 runs (16 atoms, 12 k-points, spin-polarised): 52 s to 6.1 min each on 4 vCPUs (Intel Xeon).", "PBEsol+U single point (16 atoms, 12 k-points, spin-polarised): 2.2 min on 16 vCPUs (Intel Xeon).", "PBEsol+U single point, 2 runs (16 atoms, 12 k-points, spin-polarised): 32 to 37 s each on 4 vCPUs (Intel Xeon).", "PBEsol+U search for the lowest filling of the orbitals (16 atoms, 12 k-points, spin-polarised, light settings): 4.0 min on 4 vCPUs (Intel Xeon).", "Together these used 34 vCPU-hours."]}}